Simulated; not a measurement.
{"formula": "LaTi2Al20", "space_group": "Fd-3m", "property": "the elastic constants, and the bulk, shear and Young's moduli, in a hybrid", "method": {"name": "small strains in a hybrid, starting from the crystal as relaxed in r²SCAN0", "program": "dft", "run_in": "r²SCAN0", "as_run": ["The DFT code strained the relaxed crystal in r²SCAN0. Its stresses are corrected for a coarse k-mesh by runs of r²SCAN. r²SCAN has next to no gap there, so a second coarse mesh checks that correction. With unscreened exchange a metal's shear constants may be further off."], "in_general": "The crystal is strained slightly along each independent direction, in the hybrid that relaxed it and its own magnetic order. Each cell's atoms are relaxed on a coarse k-mesh, and r²SCAN's change of stress on a fine one corrects for that, except in a magnetic or correlated insulator, or where a strain nearly closes r²SCAN's gap. The moduli are Hill's means at 0 K. The DFT code relaxes the crystal and each strained cell's atoms, and gives the stresses. Our own scripts combine them and fit the constants.", "caveats": ["Those differ slightly, which adds to the error of any difference between the runs, and can by itself fail a check."]}, "notes": ["The DFT code strained the relaxed crystal in r²SCAN0. Its stresses are corrected for a coarse k-mesh by runs of r²SCAN. r²SCAN has next to no gap there, so a second coarse mesh checks that correction. With unscreened exchange a metal's shear constants may be further off."], "structure": {"origin_choice": 2, "cell": {"a": 14.616}, "sites": [["La", "8a", 0.125, 0.125, 0.125], ["Ti", "16d", 0.5, 0.5, 0.5], ["Al", "16c", 0, 0, 0], ["Al", "48f", 0.4882, 0.125, 0.125], ["Al", "96g", 0.059, 0.059, 0.3259]], "relaxed_in": "r²SCAN0", "starting_structure": "a measured one from the Crystallography Open Database"}, "values": {"bulk_modulus_in_GPa": 96, "shear_modulus_in_GPa": 84, "Young's_modulus_in_GPa": 194}, "notes_on_the_results": {"notes": ["Elastic constants in GPa (atoms relaxed under strains of about 2%): C₁₁ = 205, C₁₂ = 41.9, C₄₄ = 84.9.", "A polycrystal, by Hill's mean: bulk modulus 96.3 GPa, shear modulus 83.6 GPa, Young's modulus 194 GPa, Poisson's ratio 0.16.", "With 16 k-points on the coarse mesh in place of 8, the bulk and shear moduli are 95.9 and 68.1 GPa, and single strains' stiffnesses move by up to 34%.", "Held at r²SCAN0's lattice and not its own, and with its atoms relaxed, r²SCAN gives a bulk modulus of 95.6 GPa and a shear modulus of 69.7 GPa."], "on_the_method": {"caveats": ["With 16 k-points on the coarse mesh in place of 8, the bulk and shear moduli are 95.9 and 68.1 GPa, and single strains' stiffnesses move by up to 34%."]}}, "run_times": {"this_calculation": ["r²SCAN relaxation in a fixed cell for the elastic constants, 3 runs (46 atoms, 6×6×6 k-mesh): from 74 s (3 steps) to 3.1 min (4 steps) on 16 vCPUs (Intel Xeon), summing to 7.2 min.", "r²SCAN0 relaxation in a fixed cell for the elastic constants, 2 runs (46 atoms, 2×2×2 k-mesh): 22 min (6 steps) and 27 min (5 steps) on 16 vCPUs (Intel Xeon).", "r²SCAN single point for the elastic constants, 4 runs (46 atoms): from 19 s (2×2×2 k-mesh) to 22 s (16 k-points) on 4 vCPUs (Intel Xeon), summing to 81 s.", "r²SCAN single point for the elastic constants, 2 runs (46 atoms, 6×6×6 k-mesh): 41 to 48 s each on 16 vCPUs.", "r²SCAN0 single point for the elastic constants, 2 runs (46 atoms, 16 k-points): 4.1 to 7.6 min each on 32 vCPUs (AMD EPYC).", "Together these used 22 vCPU-hours."]}}